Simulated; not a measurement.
{"film": "amorphous In–Ga–Zn oxide (In:Ga:Zn = 4:1:1)", "defect": "a proton", "series": "Protons in whole cells of amorphous In–Ga–Zn oxides, from film to film", "method": "Plane-wave PAW DFT in our DFT code, at the one k-point (¼, ¼, ¼) and at the film's own fixed lattice. r²SCAN found the structures, with the middle of a smooth cutoff at 330 eV in the searches and then at 540 eV. HSE06, DD-PBE0 and HISS are single points at those structures, at 510 eV. DD-PBE0 has 1/ε∞ = 0.257 of exact exchange, by the film's calculated ε∞, and HISS is a double range-separated hybrid. An even number of electrons was relaxed without spin, and then tested for a lower magnetic state in r²SCAN, but not in the hybrids. \"HSE06, relaxed\" has each structure converged again in HSE06. The search alone was at the k-point (½, ½, ½). A site is named by the metals about its O in the perfect film. The proton was relaxed from three starts on every O, and from more on the lower ones, with no anneal of the film. The hydride was relaxed in holes throughout the cell, and again about the lowest. A minimum or a hop wasn't kept if its atoms that move over 0.5 Å are 20 or more, and form a chain across the cell, and so join their own images. A glass can relax for good when it's disturbed. So at low or limiting minima the defect was undone and the film relaxed, and any gain of over 0.05 eV was added back there, and at each minimum that is nearer to that film than to the first. That test can miss a gain, so a low site may still owe some of its depth to one. It can also find a gain that a form hadn't taken, which puts that form too high. At −1, H was also searched throughout the cell as a hydroxyl beside two electrons that metals trap, mostly by drawing two metals together as the O between them made way. That search was at (¼, ¼, ¼), and passed over any form whose undoing left the glass itself lower. Each such form has its own correction for images. It had no hops, so how fast it arises is unknown. The table's energies are r²SCAN single points at 540 eV on the search's structures. An O's lowest minimum may also be one that the search for hops came upon, and the low sites were searched hardest. The cell's lowest were relaxed again at 540 eV. A linear fit of ours, of the hybrids' energies to interatomic distances, then picked any further minima of charge +1 that a hybrid might put under the lowest, and up to three of those were converged too. One was passed over if it lay in another relaxed film, or if its own or a neighbour's undoing showed a gain in r²SCAN, or by that fit one of over half its depth in a hybrid. No value is the fit's. A formation energy has the Fermi level at the same method's conduction edge, with the atoms at rest, counts O from ½O₂ and H from ½H₂, and has Kumagai and Oba's correction for a charge's images, as the mean over the cell's converged structures at that charge. The level is the Fermi level at which the lowest forms that were found at the two charges tie, wherever they lie in the cell. It's counted from that edge, so one in the gap is negative. Lengths, charges and harmonic wavenumbers are r²SCAN's. In, Ga and Zn count as bonded to O within 2.65, 2.35 and 2.5 Å, and to H within 2.45, 2.2 and 2.25. A bond to O is broken or made if it passes that by 0.15 Å on both sides.", "film's_making": "The film is modelled by 7 cubic, periodic and stoichiometric cells of 174 atoms, with no surface and no hydrogen of their own. A learned potential cooled each from a melt, at 10 K/ps from 1,900 to 700 K, at no pressure. 1 more of this film's cells was dropped for beginning to crystallise. r²SCAN relaxed the cells to zero pressure, though a cube keeps a shear stress of about 1 GPa, and aged them: it put a vacancy (neutral, and +2) or a proton at each O, or a hydride beside each metal atom, relaxed, undid that and relaxed again, and kept any form that was over 0.04 eV lower with no O–O or metal–metal bond. A wider search can still find lower ones. A sputtered or ALD film isn't made so, and its structure may differ.", "known_errors": "In six cells of different compositions, r²SCAN's search for the proton went on with more starts at every O and about 70% more hops, which lowered the lowest site in one, by 0.06 eV. An anneal by a learned potential, of 32 ps at up to 900 K, then led to a deeper site in two, by 0.12 and 0.18 eV (9 and 15% of the long-range barrier), or in all six, by up to 0.5, if changes that span the cell count. None of those cells was of lowered density. Some of a site's depth in a hybrid may be a gain of the film's that r²SCAN lacks. The remaining tests were of defects at single sites in such films. Forms in five compositions were relaxed again in cells eight times as large, in r²SCAN at the lower cutoff and with no new search. Some bare vacancies then gave their electrons to the band, and fell by 0.4 to 1.5 eV (30% of r²SCAN's gap or more), so the small cell can hold forms that a film wouldn't. They were all three neutral ones whose filled level lay within 0.3 eV of the conduction edge, three of 13 from there to 0.7, and seven of nine at +1 within 0.6, but none of 13 deeper forms. With electrons kept at the defect, 39 levels moved by 0.05 eV (root mean square; 4% of that gap), and 81 formation energies by 0.06, but 20 others, in which more than five atoms move over 0.5 Å, by 0.18 (15%). At the same structures, 16 r²SCAN levels differed in VASP by 0.04 eV, and 40 formation energies by 0.07 (root mean squares; 3 and 5% of the gap). From each method's conduction edge, 29 levels lay on average 0.57 eV higher in r²SCAN than in the RPA with G₀W₀'s edge, and 0.40 higher in HSE06 (19 and 14% of G₀W₀'s gap). DD-PBE0's and HISS's differed from the RPA's by 2 and 5% of it (root mean squares), though their gaps are 17% wider. Those tests were made before the hydroxyl was searched at −1. With about twice the starts its energy stayed within 0.05 eV at 17 of 24 sites, fell at six, by up to 0.3 eV (about 25% of r²SCAN's gap), and rose at one, by 0.4. A site then also starts from the whole cell's other minima, which lowered about one in eight, by a median of 0.3 eV and up to 1.2. Others may be missed by as much. In cells eight times as large, 20 forms with two electrons trapped beside one H were relaxed again too. Five of the nine whose filled level lay over r²SCAN's conduction edge or within 0.3 eV of it gave them to the band, but none of 11 deeper ones. With their electrons kept, their levels moved by 0.05 eV (root mean square; 3% of r²SCAN's gap). With the hydroxyl, 13 r²SCAN levels differed in VASP by 0.02 eV (2% of the gap), and 11 lay on average 0.57 eV over the RPA's, HSE06's 0.36 over, DD-PBE0's 0.04 under and HISS's 0.06 over (19, 12, 1 and 2% of G₀W₀'s gap). The correction for images puts its whole charge at the H, which by a model of two point charges lowers its level by about 0.02 eV.", "lab_check": "We found no measured thermodynamic level or formation energy of this defect in an amorphous film, so those and their trends with composition are unchecked. r²SCAN and HSE06 make H a shallow donor in crystalline ZnO, In₂O₃ and β-Ga₂O₃, as H or muonium is observed to be, while DD-PBE0 and HISS put its (+1/−1) level 0.3 eV under β-Ga₂O₃'s conduction edge. In dense amorphous InGaZnO₄ each method makes the lowest H⁺ stabler than the lowest H⁻ up to the conduction edge, in all eight cells, and in HSE06 no neutral atom was stable at any of 58 sites, as measured carriers and muons imply. A hydroxyl beside two trapped electrons, which was searched after that check, is stabler than the cell's lowest H⁺ at the edge in one of them in DD-PBE0 and HISS, and in none in r²SCAN or HSE06. With no bar set, H⁻'s filled level there (at the 50 or so sites where it stood out from the valence band) was on average 27% shallower in HSE06 than a measured state that grows with H but may be OH's, and 3 to 6% deeper in HISS and DD-PBE0. Five of hydrogen's harmonic wavenumbers in crystalline ZnO and In₂O₃ were 5.3% from measured ones in r²SCAN (root mean square, with the stretches' anharmonicity taken out), which just misses our bar of 5%. HSE06's gap of amorphous InGaZnO₄ is 21% under measured ones, and DD-PBE0's and HISS's are 8 to 9% over.", "cell": {"name": "cell 2", "atoms": "In48 Ga12 Zn12 O102", "side_Å": 13.23, "film's_density_g/cm³": 6.37, "defects_per_cm³": "4e+20"}, "table_in_r²SCAN": {"columns": "the O and its metals; and at its lowest minimum, H's distances to that O and to the next in Å, the furthest move of an atom of the film in Å, and the energy. Energies are in eV, over the table's lowest.", "rows": ["72 In2GaZn 0.978 2.07 2.0 0.64", "73 InGa2 0.978 1.94 1.0 0.24", "74 In4 0.976 2.20 0.5 0.85", "75 In4 0.993 1.69 0.9 0.96", "76 In3Zn 1.000 1.63 0.8 0.93", "77 In3Ga 1.024 1.57 1.0 0.71", "78 In2GaZn 1.002 1.56 0.6 0.89", "79 In2Ga2 0.975 2.17 0.4 1.16", "80 In4 0.993 1.72 2.1 0.00", "81 In2Zn2 0.973 2.08 0.5 0.71", "82 In2GaZn 1.019 1.56 0.7 0.64", "83 In3Zn 0.991 1.79 0.7 0.99", "84 In4 0.971 2.04 0.6 0.80", "85 In2Zn2 0.987 1.91 1.1 0.39", "86 In2Zn 0.971 2.54 0.3 0.39", "87 In2Ga 0.983 1.87 1.2 0.82", "88 In2Ga 0.993 1.85 0.7 0.56", "89 In2Ga2 0.976 2.14 0.4 0.77", "90 In2Ga 0.973 2.59 0.2 1.13", "91 In4 0.999 1.68 0.4 0.78", "92 In4 1.001 1.79 1.0 1.25", "93 In2Ga 1.035 1.46 0.8 0.76", "94 In2Ga 1.011 1.60 0.9 0.74", "95 In4 1.053 1.43 0.6 0.60", "96 In3Zn 1.017 1.62 0.4 0.96", "97 In4 0.978 2.21 0.5 1.32", "98 In3 0.977 2.22 0.2 0.80", "99 In2GaZn 0.990 1.88 0.4 1.14", "100 In2Ga 0.991 1.71 0.3 1.14", "101 In2Ga 0.974 2.36 0.4 0.91", "102 In2Zn 0.979 1.93 1.4 0.05", "103 In3Zn 0.966 2.42 0.7 0.80", "104 In4 0.969 2.36 0.4 0.86", "105 In3Zn 1.000 1.59 0.9 0.33", "106 In3Zn 0.985 1.97 0.6 0.92", "107 In4 0.990 1.83 0.6 1.13", "108 In3 0.977 2.20 0.8 0.17", "109 InGaZn 1.003 1.80 0.4 0.60", "110 In3Zn 0.973 2.20 0.5 0.66", "111 In4 0.976 2.47 0.7 0.75", "112 In3Ga 0.985 1.85 0.8 0.25", "113 In2Zn 0.985 1.81 0.4 0.26", "114 In4 1.044 1.43 0.7 0.83", "115 In2Zn 0.969 2.76 0.3 0.09", "116 In4 1.000 1.76 0.8 0.87", "117 In3 0.979 1.95 0.3 0.26", "118 In3 0.992 1.73 0.6 0.62", "119 In4 1.012 1.60 0.8 1.07", "120 In2Zn2 0.973 2.48 1.5 0.97", "121 In4 0.972 2.07 0.7 0.96", "122 InGaZn 0.991 1.90 0.4 0.71", "123 InGa2 0.978 1.97 0.4 0.65", "124 In3 0.973 1.90 0.2 0.52", "125 In3 1.016 1.60 0.4 0.52", "126 In4 0.977 1.87 0.4 0.97", "127 In2Ga 0.972 2.38 0.2 0.44", "128 In3Ga 0.985 1.77 0.7 0.52", "129 In3Zn 0.981 1.84 0.7 0.15", "130 In3Zn 0.980 2.03 0.7 0.42", "131 In2Ga 0.978 2.06 0.8 0.78", "132 InGaZn2 0.976 2.42 0.5 0.72", "133 In3Zn 0.978 1.83 0.8 0.45", "134 In3Ga 0.982 1.86 0.4 0.86", "136 In4 0.980 1.68 0.7 0.52", "137 In3 0.976 2.08 0.4 0.30", "138 Ga2Zn 0.979 2.57 0.4 0.96", "139 In2Zn2 0.977 2.09 1.0 0.24", "140 In3Zn 0.990 1.78 0.4 0.80", "141 In4 1.007 1.60 0.7 0.48", "142 In2Zn2 0.974 2.02 1.8 0.13", "143 InGaZn2 1.026 1.48 1.4 0.19", "144 In3Zn 1.006 1.69 0.7 0.48", "145 InGa2Zn 0.980 2.18 0.3 0.60", "146 In3 0.973 2.15 1.0 0.48", "147 InGaZn 0.988 1.75 0.4 0.72", "148 InGa2 1.025 1.55 0.6 0.49", "149 In2Zn 0.975 2.19 0.4 0.24", "150 In4 1.059 1.53 0.9 1.19", "151 InGa2 0.981 1.99 0.6 1.22", "152 In2Ga 0.984 1.75 0.2 1.15", "153 In3Zn 0.969 2.16 0.8 1.07", "154 In2Ga 1.000 1.57 0.8 0.61", "155 In4 0.976 2.11 0.4 0.51", "156 In3 0.994 1.86 0.5 0.34", "157 In3Zn 0.996 1.79 0.4 1.25", "158 InGa2 1.018 1.66 0.3 1.06", "159 In2Ga 0.967 2.39 0.4 0.67", "160 In3Ga 0.997 1.82 0.9 1.15", "161 In2GaZn 0.979 2.09 1.3 0.53", "162 InZn2 0.997 1.83 0.8 0.61", "163 In3Ga 1.016 1.61 0.7 0.82", "164 InGaZn 0.986 1.87 0.4 0.52", "165 In2Zn 0.973 2.57 0.3 0.46", "166 In4 1.048 1.43 0.8 0.66", "167 In2Ga 1.009 1.65 0.4 0.56", "168 In3Ga 0.984 1.72 0.5 1.20", "169 In2Zn 0.978 2.12 0.8 0.48", "170 In2Zn 1.003 1.71 0.9 0.46", "171 In3Ga 0.971 1.95 0.5 0.93", "172 InGa2Zn 0.977 2.00 1.0 0.79", "173 In3Zn 1.002 1.74 0.5 0.55"], "mean_eV": 0.69, "standard_deviation_eV": 0.31, "mean_by_metals_eV": {"In2Zn": "0.31 at 8 sites", "In3": "0.45 at 9 sites", "In2Zn2": "0.49 at 5 sites", "InGaZn": "0.64 at 4 sites", "In3Zn": "0.72 at 15 sites", "InGa2": "0.73 at 5 sites", "In2GaZn": "0.77 at 5 sites", "In2Ga": "0.79 at 13 sites", "In3Ga": "0.81 at 8 sites", "In4": "0.83 at 21 sites"}}, "O_on_which_no_minimum_was_kept": {"In2Ga": 1}, "cell's_gap_eV": {"r²SCAN": 1.15, "HSE06": 2.21, "DD-PBE0": 2.96, "HISS": 3.09, "HSE06, relaxed": 2.27}, "lowest_at_charge_+1": [{"site": "O 80 (In4)", "its_metals_in_the_perfect_film_(and_how_many_O_each_has)": "In at 2.13 Å (5 O), In at 2.13 Å (6 O), In at 2.13 Å (5 O), In at 2.28 Å (6 O)", "hydrogen_is": "a hydroxyl", "hydrogen": [{"nearest_O_Å": 0.993, "next_O_Å": 1.72, "between_those_O_Å": 2.68, "nearest_O's_metals": "In at 2.15 Å (5 O), In at 2.19 Å (6 O), In at 2.31 Å (6 O)", "Bader_charge_e": 0.63}], "H's_wavenumbers_cm⁻¹": [3148, 957, 921], "film's_change": {"furthest_move": "In by 2.14 Å", "move_over_0.5_Å": "1 In, 2 Zn and 1 O", "bonds_broken": "3 In–O, 1 Ga–O and 1 Zn–O", "bonds_made": "3 In–O and 2 Zn–O"}, "atoms_within_3.5_Å_xyz": "H 0.00 0.00 0.00; O -0.73 0.59 -0.33; O 1.20 -0.72 0.99; In -0.34 2.59 0.34; Zn -0.07 -1.72 2.06; In -2.65 0.32 0.91; O 1.76 2.19 0.52; O -1.23 -0.21 2.58; In 2.26 -1.83 -0.45; In -1.73 1.09 -2.22; O -2.61 -1.63 0.08; O 1.49 -1.43 -2.31; Zn 1.67 0.47 -2.64; In 2.77 0.61 1.56; O -2.00 2.22 1.55; O -1.80 -1.10 -2.73", "formation_energy_eV": {"r²SCAN": -1.34, "HSE06": -1.25, "DD-PBE0": -0.92, "HISS": -0.98, "HSE06, relaxed": -1.22}}, {"site": "O 80 (In4)", "its_metals_in_the_perfect_film_(and_how_many_O_each_has)": "In at 2.13 Å (5 O), In at 2.13 Å (6 O), In at 2.13 Å (5 O), In at 2.28 Å (6 O)", "hydrogen_is": "a hydroxyl", "hydrogen": [{"nearest_O_Å": 0.992, "next_O_Å": 1.73, "between_those_O_Å": 2.69, "nearest_O's_metals": "In at 2.15 Å (5 O), In at 2.19 Å (6 O), In at 2.31 Å (6 O)", "Bader_charge_e": 0.63}], "H's_wavenumbers_cm⁻¹": [3164, 948, 913], "film's_change": {"furthest_move": "In by 2.13 Å", "move_over_0.5_Å": "1 In, 1 Zn and 1 O", "bonds_broken": "3 In–O, 1 Ga–O and 1 Zn–O", "bonds_made": "3 In–O"}, "atoms_within_3.5_Å_xyz": "H 0.00 0.00 0.00; O -0.72 0.59 -0.34; O 1.21 -0.71 1.01; In -0.31 2.59 0.34; Zn -0.06 -1.70 2.09; In -2.65 0.34 0.91; O -1.23 -0.18 2.57; O 1.79 2.20 0.51; In 2.27 -1.80 -0.44; In -1.72 1.11 -2.22; O -2.61 -1.61 0.09; O 1.49 -1.40 -2.31; Zn 1.67 0.50 -2.64; In 2.77 0.63 1.57; O -1.98 2.24 1.54; O -1.80 -1.08 -2.73", "formation_energy_eV": {"r²SCAN": -1.31, "HSE06": -1.23, "DD-PBE0": -0.9, "HISS": -0.98, "HSE06, relaxed": -1.2}}], "lowest_H⁻_at_charge_−1,_from_157_starts": [{"hydrogen_is": "H on metal", "hydrogen": [{"nearest_O_Å": 2.45, "its_metals": "In at 1.84 Å (5 O), In at 2.11 Å (4 O), In at 2.41 Å (5 O)", "Bader_charge_e": -0.46}], "H's_wavenumbers_cm⁻¹": [1488, 693, 630], "film's_change": {"furthest_move": "O by 0.83 Å", "move_over_0.5_Å": "2 O", "bonds_broken": "3 In–O and 1 Ga–O", "bonds_made": "2 In–O"}, "atoms_within_3.5_Å_xyz": "H 0.00 0.00 0.00; In 1.30 1.21 0.48; In -1.33 -1.23 1.08; In 0.52 -1.08 -2.08; O -1.31 -1.79 -1.04; O 2.68 -0.41 0.45; O 0.41 0.86 -2.68; O 0.54 0.87 2.70; O -0.12 2.87 0.43; O -2.31 0.52 1.69; O 0.09 -2.70 1.29; O 2.25 2.31 -1.25", "formation_energy_eV": {"r²SCAN": 0.95, "HSE06": 0.81, "DD-PBE0": 0.47, "HISS": 0.4, "HSE06, relaxed": 0.78}}, {"hydrogen_is": "H on metal", "hydrogen": [{"nearest_O_Å": 2.37, "its_metals": "In at 1.81 Å (5 O), In at 2.01 Å (5 O)", "Bader_charge_e": -0.45}], "H's_wavenumbers_cm⁻¹": [1599, 785, 618], "film's_change": {"furthest_move": "O by 0.58 Å", "move_over_0.5_Å": "1 O"}, "atoms_within_3.5_Å_xyz": "H 0.00 0.00 0.00; In 1.17 1.07 0.88; In 0.40 -1.11 -1.63; O -1.43 -1.83 -0.48; In -1.37 -1.30 1.71; O 0.34 0.72 -2.59; O 2.55 -0.54 0.90; O -0.01 0.32 2.81; O -0.25 2.75 0.87; O 2.11 2.18 -0.84; O 0.01 -2.83 1.75; Ga -2.88 -1.16 -1.40; O 2.65 -0.75 -2.01; O 1.09 -3.02 -1.21; O -2.69 0.34 2.18", "formation_energy_eV": {"r²SCAN": 1.0, "HSE06": 0.87, "DD-PBE0": 0.53, "HISS": 0.46, "HSE06, relaxed": 0.83}}], "level_(+1/−1)_with_H⁻_alone_at_−1,_from_the_conduction_edge_eV": {"r²SCAN": 1.14, "HSE06": 1.03, "DD-PBE0": 0.7, "HISS": 0.69, "HSE06, relaxed": 1.0}, "methods_agree_on_its_sign": true, "lowest_hydroxyls_beside_two_trapped_electrons_at_charge_−1,_from_391_starts": [{"hydrogen_is": "a hydroxyl", "hydrogen": [{"nearest_O_Å": 1.023, "next_O_Å": 1.48, "between_those_O_Å": 2.47, "nearest_O's_metals": "Zn at 2.04 Å (4 O), In at 2.15 Å (6 O), In at 2.18 Å (6 O)", "Bader_charge_e": 0.64}], "trapped_electrons": {"of_the_highest_filled_level": "In with 4 O has 24% (and gains 0.72 e), In with 4 O has 15% (and gains 0.38 e)", "closest_of_those_metals": "In–In at 2.97 Å, against 3.41 in the perfect film"}, "H's_wavenumbers_cm⁻¹": [2597, 1124, 988], "film's_change": {"furthest_move": "O by 2.67 Å", "move_over_0.5_Å": "9 O, 4 In and 1 Zn", "bonds_broken": "12 In–O and 1 Zn–O", "bonds_made": "12 In–O and 1 Zn–O"}, "atoms_within_3.5_Å_xyz": "H 0.00 0.00 0.00; O -0.69 -0.11 0.75; O 1.06 0.62 -0.84; In -0.97 2.01 0.95; Zn 0.20 -0.34 2.57; In 0.12 0.75 -2.68; O -1.82 0.16 -2.17; In 2.36 -1.09 -1.14; O 0.46 1.58 2.50; In -2.74 -0.72 1.15; Zn 2.30 2.02 -0.10; Ga -1.94 -1.64 -1.99; O -2.36 -2.24 -0.28; O -1.72 2.71 -1.02; O 0.75 3.28 -0.05; In 0.63 -3.32 -0.23", "formation_energy_eV": {"r²SCAN": 0.48, "HSE06": 0.34, "DD-PBE0": 0.01, "HISS": 0.13, "HSE06, relaxed": 0.28}, "notes": ["It came from the search at a single site, whose runs are in that one's record.", "The film doesn't go back once this form is undone, but in r²SCAN stays 1.96 eV over where it began, which could hide a gain of its own."]}, {"hydrogen_is": "a hydroxyl", "hydrogen": [{"nearest_O_Å": 0.983, "next_O_Å": 1.8, "between_those_O_Å": 2.77, "nearest_O's_metals": "In at 2.14 Å (6 O), In at 2.18 Å (6 O)", "Bader_charge_e": 0.59}], "trapped_electrons": {"of_the_highest_filled_level": "In with 3 O has 21% (and gains 0.83 e), Zn with 3 O has 15% (and gains 0.28 e)", "closest_of_those_metals": "In–Zn at 2.59 Å, against 3.31 in the perfect film"}, "H's_wavenumbers_cm⁻¹": [3337, 1050, 834], "film's_change": {"furthest_move": "O by 1.80 Å", "move_over_0.5_Å": "3 O, 2 Zn, 1 In and 1 Ga", "bonds_broken": "2 In–O, 1 Ga–O and 2 Zn–O", "bonds_made": "2 In–O and 1 Zn–O"}, "atoms_within_3.5_Å_xyz": "H 0.00 0.00 0.00; O -0.53 0.83 0.03; O 0.98 -1.47 -0.34; Zn 1.98 -0.72 1.21; In -0.42 1.60 -1.96; O -2.28 -1.40 0.67; In -2.31 0.78 1.29; In -0.58 -2.70 0.12; O 0.96 0.16 -2.73; O 2.72 1.11 1.43; In 2.38 -1.23 -2.02; In 0.29 -1.33 3.06; O -1.89 0.22 -2.77; O -1.32 0.20 3.09; In -2.96 -0.94 -1.32; O -1.46 -2.49 -1.76", "formation_energy_eV": {"r²SCAN": 0.64, "HSE06": 0.6, "DD-PBE0": 0.28, "HISS": 0.46, "HSE06, relaxed": 0.57}, "notes": ["Here, in r²SCAN, the highest filled level lies over the conduction edge or within 0.3 eV of it, so in a larger cell the band may take its electrons."]}, {"hydrogen_is": "a hydroxyl", "hydrogen": [{"nearest_O_Å": 0.969, "next_O_Å": 2.29, "between_those_O_Å": 2.73, "nearest_O's_metals": "Zn at 2.06 Å (4 O), In at 2.28 Å (6 O), In at 2.32 Å (5 O)", "Bader_charge_e": 0.57}], "trapped_electrons": {"of_the_highest_filled_level": "In with 4 O has 25% (and gains 0.76 e), In with 5 O has 11% (and gains 0.35 e)", "closest_of_those_metals": "In–In at 2.86 Å, against 3.54 in the perfect film"}, "H's_wavenumbers_cm⁻¹": [3698, 920, 689], "film's_change": {"furthest_move": "O by 2.42 Å", "move_over_0.5_Å": "5 O, 1 In and 1 Zn", "bonds_broken": "7 In–O and 2 Zn–O", "bonds_made": "8 In–O and 3 Zn–O"}, "atoms_within_3.5_Å_xyz": "H 0.00 0.00 0.00; O 0.16 -0.71 -0.64; O -1.05 1.68 -1.15; Zn 1.73 0.10 -1.70; In -1.64 -0.12 -1.98; O -2.10 0.39 1.59; O 1.15 -1.49 1.90; In -0.22 -2.68 0.43; In -0.50 -0.59 2.85; O 2.14 1.94 -1.04; In -2.17 2.35 0.63; O -2.90 -1.30 -0.83; O 0.44 1.34 3.11", "formation_energy_eV": {"r²SCAN": 0.62, "HSE06": 0.56, "DD-PBE0": 0.23, "HISS": 0.45, "HSE06, relaxed": 0.51}, "notes": ["The film doesn't go back once this form is undone, but in r²SCAN stays 0.80 eV over where it began, which could hide a gain of its own."]}, {"hydrogen_is": "a hydroxyl", "hydrogen": [{"nearest_O_Å": 0.972, "next_O_Å": 2.02, "between_those_O_Å": 2.69, "nearest_O's_metals": "Zn at 1.92 Å (3 O), In at 2.15 Å (5 O), In at 2.54 Å (6 O)", "Bader_charge_e": 0.61}], "trapped_electrons": {"of_the_highest_filled_level": "In with 3 O has 35% (and gains 0.88 e)"}, "H's_wavenumbers_cm⁻¹": [3618, 934, 552], "film's_change": {"furthest_move": "O by 1.62 Å", "move_over_0.5_Å": "1 O", "bonds_broken": "2 In–O"}, "atoms_within_3.5_Å_xyz": "H 0.00 0.00 0.00; O -0.81 0.54 -0.01; O 1.54 0.32 1.28; Zn -0.99 1.55 -1.63; In 0.05 1.43 2.20; In -2.60 -0.29 0.85; O 1.01 0.24 -2.77; O 0.52 2.69 -1.33; O -1.65 0.34 2.61; O -1.92 -2.24 1.03; Zn 2.18 -1.39 1.85; Ga 1.87 1.80 -2.17", "formation_energy_eV": {"r²SCAN": 0.71, "HSE06": 0.57, "DD-PBE0": 0.26, "HISS": 0.31, "HSE06, relaxed": 0.48}, "notes": ["Here, in r²SCAN, the highest filled level lies over the conduction edge or within 0.3 eV of it, so in a larger cell the band may take its electrons.", "Converging it again in HSE06 moved an atom by 0.7 Å, to another structure, whose energy is the one given."]}], "that_level_with_the_lower_of_H⁻_and_a_hydroxyl_beside_two_trapped_electrons_eV": {"r²SCAN": 0.91, "HSE06": 0.79, "DD-PBE0": 0.47, "HISS": 0.55, "HSE06, relaxed": 0.75}, "methods_agree_on_that_one's_sign": true, "notes": ["The defect was undone at 94 minima of charge +1, and the film gained under 0.05 eV at each."], "run_times": ["rough r²SCAN relaxations of a search, in our DFT code, 181 runs (174 to 175 atoms): 158 to 3,077 s each on 4 vCPUs (AMD EPYC, Intel Xeon).", "r²SCAN single points at the search's sites, with the search for lower states, in our DFT code, 5 runs (175 atoms): 28 to 118 s each on one H200.", "r²SCAN single points at the search's sites, with the search for lower states, in our DFT code (175 atoms): 10 s on one H100.", "r²SCAN relaxation and single point, in our DFT code, 9 runs (175 atoms): 14 to 24 s each on one H200.", "single points in HSE06, DD-PBE0, HISS, with the search for lower states, in our DFT code, 21 runs (174 to 175 atoms): 41 to 63 s each on one H200.", "HSE06 relaxation and single point, in our DFT code, 10 runs (174 to 175 atoms): 22 to 34 s each on one H200.", "r²SCAN relaxation and single point, in our DFT code, 5 runs (174 to 175 atoms): 250 to 824 s each on 8 vCPUs (AMD EPYC, Intel Xeon).", "rough r²SCAN relaxations of a search, in our DFT code (174 atoms): 57 s on 8 vCPUs (AMD EPYC).", "single points in r²SCAN, HSE06, DD-PBE0, HISS, with the search for lower states, in our DFT code (174 atoms): 131 s on one H200.", "single points in HSE06, with the search for lower states, in our DFT code (174 atoms): 41 s on one H200.", "the whole cell's rough r²SCAN force constants, by finite differences, in our DFT code, 18 runs (175 atoms): 143 to 200 s each on one H200.", "r²SCAN saddle search and single point, in our DFT code, 11 runs (175 atoms): 14 to 25 s each on one H200.", "HSE06 saddle search and single point, in our DFT code, 11 runs (175 atoms): 36 to 77 s each on one H200.", "the molecule H₂ in each method, in our DFT code (2 atoms): 136 s on one H200.", "r²SCAN saddle search and single point, in our DFT code, 10 runs (175 atoms): 309 to 728 s each on 8 vCPUs (Intel Xeon).", "single points in HSE06, DD-PBE0, HISS, with the search for lower states, in our DFT code, 13 runs (175 atoms): 40 to 72 s each on one H100.", "HSE06 saddle search and single point, in our DFT code, 10 runs (175 atoms): 34 to 54 s each on one H100.", "the whole cell's rough r²SCAN force constants, by finite differences, in our DFT code, 10 runs (175 atoms): 154 to 205 s each on one H100.", "r²SCAN force constants by finite differences, in our DFT code, 9 runs (175 atoms): 14 to 22 s each on one H200.", "HSE06 relaxation and single point, in our DFT code, 3 runs (175 atoms): 32 to 38 s each on one H100.", "r²SCAN force constants by finite differences, in our DFT code, 3 runs (175 atoms): 430 to 752 s each on 8 vCPUs (AMD EPYC, Intel Xeon)."]}